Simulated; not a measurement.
{"fragment": "AlH(acac)", "formula": "AlC5H8O2", "abbreviations": {"acac": "acetylacetonate, C5H7O2"}, "face": "RuAl(100)", "about": "Part of a network of reactions for the thermal atomic layer deposition of RuAl on itself. The slab was cut from the crystal at rev-vdW-DF2's lattice (a = 2.993 Å), and is 8.8 Å thick, with its lowest 57% of atoms held and Al outermost. In rev-vdW-DF2 it had the lowest surface energy of 8 endings of 5 low-index faces that aren't polar, each in its smallest cell, at chemical potentials midway between those of the film's equilibria with its two neighbouring solids. In rev-vdW-DF2's tests of this slab with Cl, CO and an adatom, a finer k-mesh than the energies' moved an energy of adsorption by up to 0.02 eV (0.9%), a wider cell (where the site was the same) by 0.02 eV (0.9%), and more held layers by 0.02 eV (1.2%), where the percentages are of those energies' mean size.", "method": "Plane-wave PAW DFT. rev-vdW-DF2 made the structures and vibrations, from starts that learned potentials proposed, and r²SCAN+rVV10, optB88-vdW and RPBE are single points on those structures. optB88-vdW is close kin to rev-vdW-DF2, so their agreement shows little, and RPBE has no dispersion, so it binds large fragments too weakly. A star marks what is adsorbed. Each fragment is alone in its cell on a clean face, where a film that grows is crowded and rough. Energies are electronic, with no zero-point energy unless they say so. The slab is Al48Ru36, with its lowest 48 atoms held, in a cell of 1.07 nm² by 27.5 Å, with a dipole correction. Its k-mesh is 2×2 shifted for structures and 3×3 for energies, which are extrapolated from a Gaussian smearing of 0.2 eV. Each energy had a search for lower electronic states. rev-vdW-DF2's also tested for a magnet, and the other methods have spin only where it found one. Free molecules and solids were relaxed in rev-vdW-DF2 too, in cells and meshes of their own, and each method has one cutoff for them and the slab. Atoms count as bonded within 1.22 times the sum of their covalent radii plus 0.1 Å, and hollows of different stacking aren't told apart. Wavenumbers are with the slab held still, so by the reduced mass the stretch of a bond to one of its atoms is too low, by up to about half where that atom is much the lighter.", "search": "The learned potential PET-MAD relaxed 112 starts, which were made by docking it at random sites. It then tried 96 changes to the lowest. Another learned potential relaxed 144 more starts. DFT relaxed 5 of the proposed structures.", "known_errors": ["Against 9 binding energies of H, O and small molecules on Ru, Rh and Ir, derived from measurements, the mean absolute error was 0.33 eV (29% of the mean size) in rev-vdW-DF2, 0.49 (43%) in r²SCAN+rVV10, 0.33 (29%) in optB88-vdW and 0.29 (25%) in RPBE. In rev-vdW-DF2, all of them were too strong. RPBE's error is mostly that of NH₃ and two alkanes, which it binds too weakly or not at all. In rev-vdW-DF2, 7 differences between them of over 0.2 eV (0.61 on average) were 25% off, and 100% had the right sign. So rev-vdW-DF2 missed our pass mark (0.2 eV and 25%, with differences under 50% off and 85% right in sign). Trends between faces are barely tested. No measured case had a halogen, a precursor or a large ligand, or was on Mo or a compound.", "In all 26 whole reactions that were checked against tabulated enthalpies (of metal halides, carbonyls and RuO₄), all four methods put the way from the gaseous precursor to the film too far uphill, by a mean 1.6 to 1.9 eV a molecule (47% to 57% of the mean size). Their spread doesn't show this error, and how it's shared among the steps is unknown.", "A random 75 early fragments were searched again, about three times as hard and from another seed. In rev-vdW-DF2 that found a state over 0.1 eV lower (3% of a mean formation energy) in 6 of them, by at most 0.8 eV. The larger ones among them had had about 50 to 65 starts on PET-MAD, where later ones have 112."], "first_starts_that_became_something_else_on_PET-MAD": {"Al(acac)* + H*": 28, "Al(CH3C(O)CC(CH3)O)* + 2 H*": 4, "AlH(cyclo[C(CH3)(O)C(CH3)(O)CH])*": 4, "Al(cyclo[C(CH3)(O)C(CH3)(O)CH])* + H*": 1, "others": 1}, "formation_energy_eV": {"reaction": "Al(solid) + 5 CH4(g) + 2 H2O(g) → AlH(acac)* + 8 H2(g)", "rev-vdW-DF2": 1.76, "r²SCAN+rVV10": 2.4, "optB88-vdW": 1.33, "RPBE": 4.12, "range": "2.79 eV, 116% of their mean size (1.07 eV without RPBE)", "signs": "agree"}, "in_rev-vdW-DF2": {"bonded": "Al to 3 Al and 1 Ru; O to 1 Al (×2); C to 1 Al", "bonds_to_the_slab_Å": {"Al1–Al(s)": [2.62, 2.68, 3.1], "Al1–Ru(s)": [2.71], "O7–Al(s)": [1.91], "C10–Al(s)": [2.2], "O15–Al(s)": [1.85]}, "own_bonds_Å": {"C2–C6": 1.5, "Al1–O7": 1.87, "C6–O7": 1.4, "C6–C8": 1.36, "C8–C10": 1.47, "C10–C11": 1.52, "Al1–O15": 1.87, "C10–O15": 1.49, "Al1–H16": 1.6}, "bader_charge_e": -1.16, "bader_charges_e": {"Al1": 2.14, "C2": 0.04, "C6": 0.37, "O7": -1.46, "C8": -0.07, "C10": -0.08, "C11": 0.04, "O15": -1.44}, "work_function_eV": {"clean": 3.36, "with_it": 3.59}, "d_band_centre_of_the_bonded_atoms_when_clean_eV": -1.24, "largest_move_of_a_slab_atom_Å": 0.42, "poses_and_their_eV_above_it_on_the_structures_mesh": [["Al to 3 Al and 1 Ru; O to 1 Al (×2); C to 1 Al", 0.0], ["Al to 3 Al and 1 Ru; C to 1 Al; O to 1 Al (×2)", 0.0], ["Al to 4 Al and 1 Ru; O to 1 Al; C to 1 Al; H to 1 Al", 0.33], ["Al to 4 Al and 1 Ru; O to 1 Al; H to 1 Al", 0.88]], "structure_Å": "Al1 0.00 0.00 1.82; C2 0.86 -3.77 3.27; H3 0.16 -3.55 4.10; H4 0.32 -4.44 2.57; H5 1.73 -4.30 3.67; C6 1.25 -2.50 2.58; O7 0.16 -1.86 1.98; C8 2.49 -1.94 2.64; H9 3.25 -2.54 3.16; C10 2.97 -0.65 2.13; C11 3.89 0.06 3.11; H12 4.29 0.99 2.66; H13 3.37 0.34 4.04; H14 4.75 -0.58 3.37; O15 1.84 0.29 1.86; H16 -0.77 0.63 3.07; Ru(s) -0.45 0.19 -0.84; Al(s) -0.90 2.39 0.06; Al(s) 1.80 0.66 0.04; Al(s) -0.03 -2.05 0.09; Al(s) 3.97 -1.02 0.20"}, "run_times": ["a search for a fragment's poses with the learned potential PET-MAD (100 atoms): 620 s on 16 vCPUs (Intel Xeon).", "relaxations with a learned potential, and not DFT (100 atoms): 37 s on one shared H100.", "rev-vdW-DF2 relaxation of a slab, 6 runs (84 to 100 atoms): 28 to 271 s each on 16 vCPUs (AMD EPYC).", "rev-vdW-DF2 single point on a slab, with a search for lower electronic states, 3 runs (84 to 100 atoms): 16 to 360 s each on 16 vCPUs (AMD EPYC).", "r²SCAN+rVV10 single point on a slab, with a search for lower electronic states, 2 runs (84 to 100 atoms): 105 to 214 s each on 16 vCPUs (AMD EPYC).", "optB88-vdW single point on a slab, with a search for lower electronic states, 2 runs (84 to 100 atoms): 30 to 74 s each on 16 vCPUs (AMD EPYC).", "RPBE single point on a slab, with a search for lower electronic states, 2 runs (84 to 100 atoms): 25 to 52 s each on 16 vCPUs (AMD EPYC).", "rev-vdW-DF2 force constants of an adsorbate by finite differences in the DFT code, 3 runs (100 atoms): 486 to 678 s each on 16 vCPUs (AMD EPYC)."]}